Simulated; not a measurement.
{"formula": "Rb2PoI6", "space_group": "I4/m", "property": "orbital make-up of the electronic states", "method": {"name": "r²SCAN+rVV10, with Löwdin's projections of the states", "program": "our DFT code", "known_error": "In our tests on 61 crystals, our DFT code and VASP agreed within 0.05 eV on a centre and 1 point on a share nine times in ten, but another choice of orbitals often changes a share by 10 to 60% of itself, and typically moves a centre by 0.1 eV, or by 0.3 for an early metal's d and 0.7 for a metal's p."}, "notes": ["Our DFT code projects the states on free atoms' orbitals, made orthogonal by Löwdin's method, and our own script averages over energy, so counts and shares are approximate.", "A shell's centre is the mean energy of the middle 80% of its filled states, over all its element's atoms, and its marks are the means around their 10% and 90% points. Its count includes its share of the bonds, so a formally empty shell has one too.", "Energies are from the valence-band top, and states are counted down to −17 eV. A shell may have gaps between its marks, so its centre is a mean and needn't be a level. Weight in a distant band can pull a mark far out, and the centre too.", "The shares of the highest filled and the lowest empty state are means over any states that are degenerate with them. Those within 0.3 eV can differ, since a flatter band nearby can outweigh that state.", "The rest of the states lies in shells that aren't named, such as most elements' outer s, or in no orbital, as between the atoms. Most metals' empty p shells aren't projected on, so their neighbours' counts and shares take in part of that weight.", "These states are calculated without spin–orbit coupling, which would split I 5p, Po 6p and Rb 4p.", "The remaining notes are on the crystal's structure and ground state.", "Nearly all the compounds of Po from which the hull is built are copies of like elements' compounds, so a missing competing phase is likelier than usual.", "Without spin–orbit coupling, the gap in r²SCAN+rVV10 of a compound of Pb, Bi or Po can be far wider than the real one, as it is in PbTe and Bi₂Te₃.", "With spin–orbit coupling a gap in r²SCAN+rVV10 is usually too narrow, so it needn't be nearer the real one than the gap without."], "values": {"filled_shells": {"Rb 4p": {"electrons_per_atom": 6.0, "centre_eV": -10.02, "lower_mark_eV": -10.1, "upper_mark_eV": -10.0}, "Po 6p": {"electrons_per_atom": 3.1, "centre_eV": null, "lower_mark_eV": null, "upper_mark_eV": -2.9}, "I 5p": {"electrons_per_atom": 5.4, "centre_eV": -1.13, "lower_mark_eV": -3.0, "upper_mark_eV": -0.3}}, "shares_within_0.3_eV_of_the_valence_band_top_percent": {"I 5p": 97, "the rest": 2}, "shares_within_0.3_eV_of_the_conduction_band_bottom_percent": {"Po 6p": 48, "I 5p": 45, "the rest": 7}, "shares_of_the_highest_filled_state_percent": {"I 5p": 95, "the rest": 5}, "shares_of_the_lowest_empty_state_percent": {"Po 6p": 49, "I 5p": 43, "the rest": 8}}, "structure": {"cell": {"a": 8.006, "c": 12.275}, "sites": [["Rb", "4d", 0, 0.5, 0.25], ["Po", "2a", 0, 0, 0], ["I", "4e", 0, 0, 0.2453], ["I", "8h", 0.2027, 0.3154, 0]], "relaxed_in": "r²SCAN+rVV10", "starting_structure": "a guess, made by putting other elements into another crystal's structure, with its cell estimated from like compounds, by learned potentials and a fit to DFT's volumes"}, "ground_state": {"method": "r²SCAN+rVV10", "program": "our DFT code", "energy_above_hull_meV_per_atom": 0, "magnetic_order": "none"}, "notes_on_the_results": {"notes": ["Part of Po 6p lies far down, among the s bands, which pull its lower mark down to −9.3 eV, and can pull its centre too, which comes out at −4.03 eV, so neither is given as a value.", "The highest energy at which Rb 4p holds most of the states is −9.89 eV, and the next band begins 5.80 eV above that."]}, "run_times": {"this_property": ["Our DFT code, r²SCAN+rVV10 single point with density of states (9 atoms, 4×4×4 k-mesh, 9×9×9 k-mesh for the density of states): 28 s on 16 vCPUs (Intel Xeon)."]}}